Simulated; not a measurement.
{"formula": "PbUTaS6", "space_group": "P-31c", "property": "magnetic ground state among collinear orders", "method": {"name": "r²SCAN+rVV10", "program": "dft", "known_error": "On compounds of Ce, Yb and the actinides in our tests, it told rightly whether a magnet has a net moment or is an antiferromagnet in 29 of 41, and gave moments to 30 of 43 that have no magnetic order. Its competing phases and elements may have used any of our builds. Put on one zero, their energies agreed within 0.13 meV per atom in nine of ten, but about one magnetic run in fifty ended in another state."}, "notes": ["The moments are spins alone, and a site's is that within a sphere whose radius is about 0.4 of its atom's shortest bond.", "The values with spin–orbit coupling rest on a further run, with no atom moved and the spins started along c. All the others leave it out. A small change in an actinide's spin doesn't show that the coupling matters little.", "A partly filled 5f shell has several states in r²SCAN, and a calculation can end in one that is up to 0.1 eV per atom above the lowest, with another gap and another ranking of the magnetic orders.", "The moments on uranium are the spins alone, without the orbital moment, which opposes the spin and is usually as large or larger. The real moments on uranium, and their order, may be quite different, or they may vanish.", "r²SCAN puts the filled 5f levels of uranium too high and the empty ones too low, so the real gap may be much wider than r²SCAN's.", "The ground state's band edges weren't searched for again with spin–orbit coupling, so its gap with that may be too wide. The ground state's two gaps alone don't show whether spin–orbit coupling has inverted the bands.", "With spin–orbit coupling a gap in r²SCAN+rVV10 is usually too narrow, unless the bands are inverted, so it needn't be nearer the real one than the gap without."], "caution": "Some of these results are doubtful; see the notes after them.", "structure": {"cell": {"a": 6.563, "c": 12.145}, "sites": [["Pb", "2b", 0, 0, 0], ["U", "2c", "1/3", "2/3", 0.25], ["Ta", "2d", "2/3", "1/3", 0.25], ["S", "12i", 0.0187, 0.3809, 0.6317]], "relaxed_in": "r²SCAN+rVV10", "starting_structure": "a calculated one from the Alexandria database"}, "values": {"magnetic_order": "antiferromagnetic", "kind_of_order_is_decided_in_this_method": true, "net_moment_μB_per_formula_unit": 0.0, "site_moments_μB": {"U": [1.19, -1.19], "S": [0.03, -0.03]}, "with_spin_orbit": {"sizes_of_spin_moments_μB": {"U": 1.08}}, "without_it_on_the_same_k_points": {"sizes_of_spin_moments_μB": {"U": 1.19}}, "list_of_orders": [{"order": "the ground state's order (spins opposed in 2/3 of the U–U pairs at 6.56 Å and 1/3 at 7.16 Å)", "energy_meV_per_magnetic_atom": -1.6}, {"order": "spins opposed in 2/3 of the U–U pairs at 6.56 Å and half at 7.16 Å", "energy_meV_per_magnetic_atom": -1.4}, {"order": "spins opposed in 2/3 of the U–U pairs at 6.56 Å and 2/3 at 7.16 Å", "energy_meV_per_magnetic_atom": -1.2}, {"order": "spins opposed in none of the U–U pairs at 6.56 Å and all at 7.16 Å", "energy_meV_per_magnetic_atom": -0.3}, {"order": "parallel spins", "energy_meV_per_magnetic_atom": 0}]}, "ground_state": {"method": "r²SCAN+rVV10", "program": "dft", "energy_above_hull_meV_per_atom": 51}, "notes_on_the_results": {"notes": ["By their coarse meshes of k-points, the list's energies can be several meV off.", "Spins are opposed in 2/3 of the U–U pairs at 6.56 Å and in 1/3 at 7.16 Å. The spins form (100) layers 1.9 to 3.8 Å apart, two up and two down. With its spins parallel, the net moment is 1.00 μB per formula unit, which counts the spin outside the spheres too.", "This is the lowest state found from seven collinear starts. The list's distances and energies, per U, are from rougher runs with fewer k-points, on the structure relaxed from parallel spins. With the full k-points, and relaxed only where that promised a gain, this state lies 1.5 meV per U below parallel spins. Relaxing this order promised next to no gain, so its structure is the one to which the parallel start relaxed. The list leaves out further states, from −0.2 up."]}}